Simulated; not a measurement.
{"formula": "Y2Au3Al4Si", "space_group": "P-4m2", "property": "optical response and colour of a metal", "method": {"name": "r²SCAN", "program": "dft", "known_error": "In our tests on 21 metals, its reflectance near 633 nm missed the measured one by 4 percentage points in the median, but by 19 to 28 in copper, TiN and AuAl₂, and in an earlier test by 38 in VN."}, "notes": ["The spectrum is that of independent particles, without local fields or spin–orbit coupling. The free electrons' damping isn't calculated, but taken as 0.1 eV. The transitions between bands are smeared by 0.1 eV, and their lifetimes, which would smooth peaks and dips, are left out.", "A reflectance is a flat surface's at normal incidence, and the colour is that of its mirror reflection in daylight. They and ε are means over polarisations. The film is free-standing and has that mean ε, and the sunlight is AM1.5G. The sphere is far smaller than the wavelength, and a value for a range is a mean over photon energy.", "r²SCAN puts the filled d bands of Au too high, so any transitions from them begin too low, in a true metal by some tenths of an eV.", "The lowest plasmon is taken as the first energy at which ε₁ rises through zero with an ε₂ under 2, or under 5 if that zero is sharp. The strongest peak of energy loss can lie far higher. Over 8 eV ε₁ often grazes zero, so the plasmon can be many eV wide, and another zero could have counted. Its energy hasn't been tested against measurement."], "structure": {"cell": {"a": 4.235, "c": 10.655}, "sites": [["Y", "2g", 0, 0.5, 0.2451], ["Au", "1a", 0, 0, 0], ["Au", "2g", 0, 0.5, 0.6367], ["Al", "1c", 0.5, 0.5, 0.5], ["Al", "1d", 0, 0, 0.5], ["Al", "2g", 0, 0.5, 0.8648], ["Si", "1b", 0.5, 0.5, 0]], "relaxed_in": "r²SCAN", "starting_structure": "a calculated one from the Alexandria database"}, "values": {"unscreened_plasma_energy_of_free_electrons_eV": 4.79, "least_unscreened_plasma_energy_over_polarisations_eV": 3.33, "polarisation_of_plasmon_and_onset": "across c", "lowest_plasmon_eV": 14.28, "interband_onset_eV": null, "reflectance_percent": {"450 nm": 52, "550 nm": 52, "633 nm": 51, "650 nm": 51}, "permittivity_at_633_nm": {"ε1": 0.93, "ε2": 18}, "interband_ε2": {"0.5 eV": 65, "0.75 eV": 43, "1 eV": 29, "1.25 eV": 22, "1.5 eV": 17, "2 eV": 18, "3 eV": 15, "5 eV": 6.9}, "colour_CIELAB": {"L*": 77, "a*": -2, "b*": 0, "C*": 2}, "sunlight_absorbed_by_an_opaque_piece_percent": 40, "daylight_through_a_10_nm_film_percent": 24, "width_of_hyperbolic_range_eV": 0.0, "absorption_of_a_small_sphere_in_water_um2_per_um3": {"400 to 700 nm": 15, "700 to 1350 nm": 6.4}, "mean_interband_ε2_from_800_to_2500_nm": 33}, "ground_state": {"method": "r²SCAN", "program": "dft", "energy_above_hull_meV_per_atom": 56, "magnetic_order": "none"}, "notes_on_the_results": {"notes": ["The free electrons' plasma energy is 4.79 eV (5.4 across c and 3.3 along c). The plasmon is given for light polarised across c, where the crystal conducts best. That polarisation's ε₁ first rises through zero at 1.97 eV, but with an ε₂ of 16 that is too damped to count as a plasmon. The lowest zero that is sharp, or has little loss, is the plasmon at 14.28 eV.", "For light polarised across c, the ε₂ of the transitions between bands is already over 1 at 0.3 eV, the lowest energy that is looked at, so no onset is given. A clear window, in which it stays under 1 just above the plasmon, is looked for only where the plasmon lies under 5 eV.", "The absorption of a small sphere of it in water has no strong, clear peak between 0.5 and 5 eV, but rises to 77 μm² per μm³ by 5 eV. The sphere's plasmon needs ε₁ near −3.5 and a small ε₂.", "From 1.51 eV to 1.96 eV, ε₁ is negative for one polarisation and positive for another, and that is the widest of several such stretches. But to count as hyperbolic it has to be larger in size than ε₂ in both, and no such range is 0.05 eV wide. Within that stretch it comes nearest at 1.79 eV, where ε is −1.7 + 16i across c and 1.9 + 20i along c."]}, "run_times": {"this_property": ["r²SCAN single point with independent-particle optics (10 atoms, 300 k-points, 75-point k-mesh for the optics, 115 bands, k·p interpolation between the k-points): 45 s on 4 vCPUs (AMD EPYC)."]}}